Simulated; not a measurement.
{"formula": "Y4Ni3Ru", "space_group": "P4/mmm", "property": "Bader charges", "method": {"name": "r²SCAN, with Bader's analysis of the density", "program": "our DFT code", "known_error": "In our tests on over 100 crystals, our DFT code's and VASP's mean charges of an element differed by 0.01 e in the median, and by about 0.3 e at most, in perchlorates, where our DFT code's match a calculation with all the electrons."}, "notes": ["Sites are numbered by element in the order of the structure's list, and are given only where an element's atoms differ by 0.05 e or more.", "A Bader charge is not an oxidation state: in a salt it's usually smaller, and in an alloy it also counts how the atoms share the space.", "Our own script averages the atoms' charges, and gives any maximum of the density on a bond between two like atoms of a non-metal or metalloid to those atoms.", "Electrons between the atoms, as in an electride, count as an atom's unless the density has a maximum there."], "values": {"mean_charges_e": {"Y": 1.5, "Ni": -1.43, "Ru": -1.7}, "charges_of_unlike_sites_e": {"Ni1": -1.47, "Ni2": -1.41}, "mean_basin_volumes_Å3": {"Y": 15.3, "Ni": 22.4, "Ru": 25.3}}, "structure": {"cell": {"a": 3.372, "c": 13.54}, "sites": [["Y", "2g", 0, 0, 0.1244], ["Y", "2g", 0, 0, 0.3757], ["Ni", "1c", 0.5, 0.5, 0], ["Ni", "2h", 0.5, 0.5, 0.2477], ["Ru", "1d", 0.5, 0.5, 0.5]], "relaxed_in": "r²SCAN", "starting_structure": "a calculated one from the Alexandria database"}, "ground_state": {"method": "r²SCAN", "program": "our DFT code", "energy_above_hull_meV_per_atom": 31, "magnetic_order": "none"}, "run_times": {"this_property": ["Our DFT code, r²SCAN single point with Bader charges (8 atoms, 576 k-points): 26 s on 4 vCPUs (AMD EPYC)."]}}